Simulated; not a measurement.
{"formula": "Ti2Mn2Ir2GaAl", "space_group": "C222", "property": "magnetic ground state among collinear orders", "method": {"name": "r²SCAN", "program": "dft", "known_error": "On insulators without a U in our tests, it told rightly whether a magnet has a net moment or is an antiferromagnet in 124 of 135, missed measured ordered moments by 0.4 μB on average, and gave an order to 9 of 22 that really have none. Its competing phases and elements may have used any of our builds. Put on one zero, their energies agreed within 0.13 meV per atom in nine of ten, but about one magnetic run in fifty ended in another state."}, "notes": ["The moments are spins alone, and a site's is that within a sphere whose radius is about 0.4 of its atom's shortest bond.", "The values with spin–orbit coupling rest on a further run, with no atom moved and the spins started along c. All the others leave it out."], "caution": "Some of these results are doubtful; see the notes after them.", "values": {"magnetic_order": "antiferromagnetic", "kind_of_order_is_decided_in_this_method": true, "net_moment_μB_per_formula_unit": 0.0, "site_moments_μB": {"Mn": [3.66, -3.66]}, "with_spin_orbit": {"sizes_of_spin_moments_μB": {"Mn": 3.66}}, "without_it_on_the_same_k_points": {"sizes_of_spin_moments_μB": {"Mn": 3.66}}, "list_of_orders": [{"order": "spins opposed in none of the Mn–Mn pairs at 4.30 Å, all at 4.31 Å and none at 6.24 Å", "energy_meV_per_magnetic_atom": -139}, {"order": "the ground state's order (spins opposed in half of the Mn–Mn pairs at 4.30 Å, 3/4 at 4.31 Å and none at 6.24 Å)", "energy_meV_per_magnetic_atom": -138}, {"order": "spins opposed in all of the Mn–Mn pairs at 4.30 Å, half at 4.31 Å and none at 6.24 Å", "energy_meV_per_magnetic_atom": -125}, {"order": "spins opposed in all of the Mn–Mn pairs at 4.30 Å, half at 4.31 Å and half at 6.24 Å", "energy_meV_per_magnetic_atom": -113}, {"order": "parallel spins on Mn with Ti1 opposed", "energy_meV_per_magnetic_atom": 0}]}, "structure": {"cell": {"a": 5.88, "b": 6.249, "c": 6.277}, "sites": [["Ti", "2a", 0, 0, 0], ["Ti", "2c", 0.5, 0, 0.5], ["Mn", "4k", 0.25, 0.25, 0.7515], ["Ir", "4k", 0.25, 0.25, 0.2539], ["Ga", "2b", 0, 0.5, 0], ["Al", "2d", 0, 0, 0.5]], "relaxed_in": "r²SCAN", "starting_structure": "a calculated one from the Open Quantum Materials Database"}, "ground_state": {"method": "r²SCAN", "program": "dft", "energy_above_hull_meV_per_atom": 13}, "notes_on_the_results": {"notes": ["By their coarse meshes of k-points, the list's energies can be several meV off.", "The crystal's relaxation began in space group P-4m2 with 8 atoms in the primitive cell, and didn't keep that symmetry.", "Spins are opposed in half of the Mn–Mn pairs at 4.29 Å and in half at 4.31 Å. The spins form (120) layers 1.4 Å apart, two up and two down. In the usual tetragonal axes of the undistorted crystal, they are (310) layers.", "This is the lowest state found from 11 collinear starts. The list's distances and energies, per Mn, are from rougher runs with fewer k-points, on the structure relaxed from parallel spins. With the two compared states relaxed and with the full k-points, this state lies 174 meV per Mn below the state whose large Mn spins are parallel. The order that is lowest in the list ends 18.2 meV per Mn above this one. The list leaves out further states, from −108 up.", "The ground state's band edges weren't searched for again with spin–orbit coupling, so its gap with that may be too wide.", "Calculated moments can open a gap as narrow as this crystal's in one that is really a metal, as r²SCAN's do in TaSe₂, though a real gap may also be wider."]}}